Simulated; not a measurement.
{"material": "bilayer Zn₃In₂S₆", "family": "van der Waals bilayers", "design": {"layer": "Zn3In2S6"}, "joint": "bilayer Zn₃In₂S₆", "method": "Two layers in vacuum, at 0 K, with their atoms and lattice relaxed in r²SCAN+rVV10 (PAW, 500 eV, and 700 eV for the lattice). They are also pressed up to 1.2 Å closer and relaxed again, and the lower minimum is kept. Stiffnesses are those between the layers' centres of mass, with each plane of atoms free to move as a whole, and that for shear is the mean of two directions. The parted layers keep the joint's lattice. Where a crystal has two unlike gaps that alternate, only one is calculated. What is given for one layer is the bottom one's, and the top one may differ. A gap under 0.05 eV is given as 0. None is given unless r²SCAN+rVV10's runs agree in each atom's moment and in the direct gap at the zone's centre, and HSE06 keeps the atoms' spins. No other stacking, magnetic order or charge-density wave is sought. The band gaps weren't checked against measurements.", "check_against_measurements": {"summary": "Against the shear modes of few-layer graphene, hBN and 18 stacks of chalcogenides, measured by Raman scattering or pump and probe, the mean shear stiffness was 38% off in a change between two of them, and it met the check's bar only without Bi₂Te₃ (Zhao et al., 2014), which had been set aside beforehand. It was too low in every case, and by 26 to 62% in the tellurides, among them MnBi₂Te₄ (Bartram et al., 2022), the only magnet or ternary, and one crystal's softer direction was threefold off (Froehlicher et al., 2017). Against breathing modes the normal stiffness was too low in 17 of 20 crystals, and most of its error is from Bi₂Te₃ and MnBi₂Te₄, whose measurements others contradict. The gap was 0.15 Å wider on average than 26 bulk crystals' (Crystallography Open Database), or 0.08 Å without the four whose outermost atoms are pnictogens. The work of separation missed its bar, and at 0.19 J/m² off in a change did no better than predicting none.", "properties": {"shear stiffness": {"bar": "met", "least_change_taken_as_resolved": "40%"}, "normal stiffness": {"bar": "missed, with an error in a change of 76% on all 20 crystals, against a bar of 28%, and 104% for predicting no change", "least_change_taken_as_resolved": "80%"}, "gap between the layers": {"bar": "missed, with an error in a change of 0.33 Å, against a bar of 0.15, and 0.64 for predicting no change", "least_change_taken_as_resolved": "0.35 Å"}}, "failed": {"work of separation": "an error in a change of 0.19 J/m², against a bar of 0.10 and 0.19 for predicting no change"}}, "start": "The layers began as they lie in a library's structure of the crystal, which a learned potential had relaxed, or had left as listed if it hardly moved it. That structure has Zn on one face of each layer and In on the other, in tetrahedral sites that the two can share. Here its cell was first doubled, with rows of Zn and In alternating on both faces, and each layer's halves were given the same heights. That order is assumed, and isn't a measured one. No other is sought. Their gap began at 2.97 Å. Once relaxed, they were pressed 1.2 Å closer and relaxed again, which led to the same energy, within 0.002 J/m².", "spins": "The calculation has no spin polarisation.", "k_mesh": [14, 8], "values": {"normal_stiffness_GPa_per_nm": 41.9, "breathing_mode_per_cm": 17.0, "breathing_mode_share_of_rigid_motion": 0.98, "shear_stiffness_GPa_per_nm": 11.5, "shear_modes_per_cm": [8.6, 8.8], "gap_between_outermost_nuclei_angstrom": 3.011, "nearest_atoms": "S–S", "nearest_distance_angstrom": 3.6, "work_of_separation_J_per_m2": 0.293, "rigid_pull_angstrom_and_J_per_m2": [[-0.3595, 0.0575], [-0.1795, 0.0118], [0.0005, 0.0], [0.1805, 0.0081], [0.3605, 0.027], [0.5405, 0.0507], [0.7205, 0.0756], [0.9005, 0.0996], [1.0805, 0.1218]], "one_layer_as_it_lies_in_the_joint": {"method": "HSE06 plus r²SCAN+rVV10's spin–orbit shift", "band_gap_eV": 3.01}, "bilayer": {"method": "HSE06 plus r²SCAN+rVV10's spin–orbit shift", "band_gap_eV": 2.93}}, "structure_before_relaxing": {"lattice_angstrom": [[3.9062, 0.0, 0.0], [0.0, 6.7657, 0.0], [0.0, 0.0, 48.6]], "symbols": ["Zn", "S", "S", "Zn", "S", "In", "S", "Zn", "S", "In", "S", "In", "S", "S", "Zn", "S", "In", "S", "Zn", "S", "Zn", "S", "Zn", "S", "S", "Zn", "S", "In", "S", "Zn", "S", "In", "S", "In", "S", "S", "Zn", "S", "In", "S", "Zn", "S", "Zn", "S"], "positions_angstrom": [[0.0, 2.255, 21.95], [1.953, 1.128, 22.815], [0.0, 2.255, 19.41], [1.953, 1.128, 18.683], [1.953, 1.128, 16.299], [0.0, 0.0, 14.908], [0.0, 2.255, 13.517], [0.0, 2.255, 11.133], [1.953, 1.128, 10.406], [1.953, 1.128, 7.866], [0.0, 2.255, 7.001], [1.953, 5.638, 21.95], [0.0, 4.51, 22.815], [1.953, 5.638, 19.41], [0.0, 4.51, 18.683], [0.0, 4.51, 16.299], [1.953, 3.383, 14.908], [1.953, 5.638, 13.517], [1.953, 5.638, 11.133], [0.0, 4.51, 10.406], [0.0, 4.51, 7.866], [1.953, 5.638, 7.001], [0.0, 2.255, 40.734], [1.953, 1.128, 41.599], [0.0, 2.255, 38.194], [1.953, 1.128, 37.467], [1.953, 1.128, 35.083], [0.0, 0.0, 33.692], [0.0, 2.255, 32.301], [0.0, 2.255, 29.917], [1.953, 1.128, 29.19], [1.953, 1.128, 26.65], [0.0, 2.255, 25.785], [1.953, 5.638, 40.734], [0.0, 4.51, 41.599], [1.953, 5.638, 38.194], [0.0, 4.51, 37.467], [0.0, 4.51, 35.083], [1.953, 3.383, 33.692], [1.953, 5.638, 32.301], [1.953, 5.638, 29.917], [0.0, 4.51, 29.19], [0.0, 4.51, 26.65], [1.953, 5.638, 25.785]], "layer": [0, 0, 0, 0, 0, 0, 0, 0, 0, 0, 0, 0, 0, 0, 0, 0, 0, 0, 0, 0, 0, 0, 1, 1, 1, 1, 1, 1, 1, 1, 1, 1, 1, 1, 1, 1, 1, 1, 1, 1, 1, 1, 1, 1]}, "structure": {"lattice_angstrom": [[3.8386, 0.0, 0.0], [0.0, 6.6446, 0.0], [0.0, 0.0, 48.6]], "symbols": ["Zn", "S", "S", "Zn", "S", "In", "S", "Zn", "S", "In", "S", "In", "S", "S", "Zn", "S", "In", "S", "Zn", "S", "Zn", "S", "Zn", "S", "S", "Zn", "S", "In", "S", "Zn", "S", "In", "S", "In", "S", "S", "Zn", "S", "In", "S", "Zn", "S", "Zn", "S"], "positions_angstrom": [[0.0, 2.17, 21.854], [1.919, 1.223, 22.727], [0.0, 2.199, 19.484], [1.919, 1.133, 18.709], [1.919, 1.1, 16.387], [0.0, -0.008, 14.992], [0.0, 2.209, 13.598], [0.0, 2.247, 11.282], [1.919, 1.099, 10.564], [1.919, 1.06, 8.018], [0.0, 2.317, 7.168], [1.919, 5.57, 21.979], [0.0, 4.305, 22.794], [1.919, 5.532, 19.428], [0.0, 4.386, 18.709], [0.0, 4.422, 16.391], [1.919, 3.315, 14.995], [1.919, 5.528, 13.597], [1.919, 5.492, 11.274], [0.0, 4.428, 10.496], [0.0, 4.457, 8.119], [1.919, 5.41, 7.256], [0.0, 2.187, 40.48], [1.919, 1.234, 41.343], [0.0, 2.217, 38.103], [1.919, 1.152, 37.326], [1.919, 1.116, 35.002], [0.0, 0.008, 33.607], [0.0, 2.223, 32.208], [0.0, 2.258, 29.891], [1.919, 1.113, 29.171], [1.919, 1.075, 26.62], [0.0, 2.34, 25.805], [1.919, 5.584, 40.581], [0.0, 4.327, 41.431], [1.919, 5.545, 38.036], [0.0, 4.397, 37.318], [0.0, 4.435, 35.002], [1.919, 3.329, 33.605], [1.919, 5.544, 32.213], [1.919, 5.512, 29.89], [0.0, 4.445, 29.116], [0.0, 4.474, 26.746], [1.919, 5.421, 25.873]], "layer": [0, 0, 0, 0, 0, 0, 0, 0, 0, 0, 0, 0, 0, 0, 0, 0, 0, 0, 0, 0, 0, 0, 1, 1, 1, 1, 1, 1, 1, 1, 1, 1, 1, 1, 1, 1, 1, 1, 1, 1, 1, 1, 1, 1]}, "run_times": ["r²SCAN+rVV10 relaxation of the lattice in the DFT code, 2 runs (44 atoms): 277 to 994 s each on 32 vCPUs (Intel Xeon).", "r²SCAN+rVV10 relaxation, 3 runs (22 to 44 atoms): 55 to 66 s each on 32 vCPUs (AMD EPYC, Intel Xeon).", "r²SCAN+rVV10 single points, 43 runs (44 atoms): 64 to 669 s each on 32 vCPUs (AMD EPYC, Intel Xeon).", "r²SCAN+rVV10, also with spin–orbit coupling, and HSE06 band edges (22 atoms): 107 s on 32 vCPUs (AMD EPYC).", "r²SCAN+rVV10, also with spin–orbit coupling, and HSE06 band edges (44 atoms): 274 s on 60 vCPUs (Intel Xeon)."]}